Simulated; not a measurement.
{"fragment": "Si2Cl6", "formula": "Si2Cl6", "covered_by": "(Cp)*, 3 in the cell, or 1.9 a nm²", "abbreviations": {"Cp": "cyclopentadienyl, C5H5"}, "face": "NiSi(111)", "about": "Part of a network of reactions for the thermal atomic layer deposition of NiSi on itself. The slab was cut from the crystal at rev-vdW-DF2's lattice (a = 5.156, b = 3.364, c = 5.600 Å), and is 8.2 Å thick, with its lowest 57% of atoms held and Ni and Si outermost. In rev-vdW-DF2 it had the lowest surface energy, by only 1 to 3%, of 39 endings of 9 low-index faces that aren't polar, each in its smallest cell, at chemical potentials midway between those of the film's equilibria with its two neighbouring solids. In rev-vdW-DF2's tests of this slab with Cl, CO and an adatom, a finer k-mesh than the energies' moved an energy of adsorption by up to 0.01 eV (0.8%), a wider cell (where the site was the same) by 0.009 eV (0.7%), and more held layers by 0.03 eV (2.3%), where the percentages are of those energies' mean size.", "method": "Plane-wave PAW DFT in our DFT code. rev-vdW-DF2 made the structures and vibrations, from starts that learned potentials proposed, and r²SCAN+rVV10, optB88-vdW and RPBE are single points on those structures. optB88-vdW is close kin to rev-vdW-DF2, so their agreement shows little. RPBE has no dispersion, so it binds large fragments too weakly, to the slab and to each other. A star marks what is adsorbed. Energies are electronic, with no zero-point energy unless they say so. PET-MAD ran with D3 dispersion. The slab is Ni56Si64, with its lowest 68 atoms held, in a cell of 1.54 nm² by 27.5 Å, with a dipole correction. Its k-mesh is 2×2 shifted for structures and 3×3 shifted for energies, which are extrapolated from a Gaussian smearing of 0.2 eV. Each energy had a search for lower electronic states. rev-vdW-DF2's also tested for a magnet, and the other methods have spin only where it found one. In a bond or a structure the slab's atoms are marked (s) and the layer's (l), and z is from the slab's highest atom under the layer alone. Atoms count as bonded within 1.22 times the sum of their covalent radii plus 0.1 Å, and hollows of different stacking aren't told apart. Wavenumbers are with the slab held still, so by the reduced mass the stretch of a bond to one of its atoms is too low, by up to about half where that atom is much the lighter. The layer is held still too, so the stretch of a heavy atom's bond to one of its light atoms can be several times too low. The layer's copies are spectators, and whatever the equation names is added to them. Every structure has that same count, which stay whole on the slab but are arranged anew, and its energy is taken against the layer alone, as its own search arranged it, which needn't be the lowest way. What is added can squeeze the spectators into the rest of a small cell, which can cost more than on a wide face at this coverage. Only a metal atom that is added, bare or in a complex, may bond to spectators, and not if one of its ligands is their like. Any other bond to one counts as another species, and so as another step. Whether such a layer would form, or last at a process's temperature, isn't tested here.", "the_layer_alone_in_rev-vdW-DF2": {"copies_by_their_bonds": {"C to 1 Si (×3)": 3}}, "known_errors": ["Against 9 binding energies of H, O and small molecules on Ru, Rh and Ir, derived from measurements, the mean absolute error was 0.33 eV (29% of the mean size) in rev-vdW-DF2, 0.49 (43%) in r²SCAN+rVV10, 0.33 (29%) in optB88-vdW and 0.29 (25%) in RPBE. In rev-vdW-DF2, all of them were too strong. RPBE's error is mostly that of NH₃ and two alkanes, which it binds too weakly or not at all. In rev-vdW-DF2, 7 differences between them of over 0.2 eV (0.61 on average) were 25% off, and 100% had the right sign. So rev-vdW-DF2 missed our pass mark (0.2 eV and 25%, with differences under 50% off and 85% right in sign). Trends between faces are barely tested. No measured case had a halogen, a precursor or a large ligand, or was on Mo or a compound.", "That check is of clean faces. Among spectators only two values were checked, water's binding among O on Ru and CO's barrier to burning among O on Rh (with 0.44 of a layer, against the measured 0.5), and the mean absolute error was 0.18 eV (20% of the mean size) in rev-vdW-DF2, 0.33 (37%) in r²SCAN+rVV10, 0.18 (21%) in optB88-vdW and 0.27 (30%) in RPBE. These are too few for a pass.", "A lower arrangement may exist. A fragment that is no step's reactant has seldom had such a start.", "Of 161 random states and tops on covered faces, a search twice as long from another seed found one lower by over 0.1 eV for 29 (18%), by 1.12 eV at most, and only a higher one for 25. It found one for 1 of the 2 that had none.", "In 14 random cases with no spin in the narrower cells, VASP's r²SCAN+rVV10 gave the saddles' heights over their two ends within 0.008 eV of this program's on average (1.0% of their mean size), and 0.04 eV at worst."], "search": "The learned potential PET-MAD relaxed 112 starts, and then 64 changes to the lowest. The starts brought the free molecule down onto the layer or into a hole in it, or took its poses from the clean face, so a lower form may lie behind a barrier. Another learned potential relaxed the lowest again. DFT relaxed 4 of the proposed structures.", "reaction": "Si2Cl6(g) → Si2Cl6*", "its_energy_eV": {"covered": {"rev-vdW-DF2": -0.67, "r²SCAN+rVV10": -0.7, "optB88-vdW": -0.96, "RPBE": 0.47, "range": "1.43 eV, 204% of their mean size (0.29 eV without RPBE)", "signs": "differ, but only by RPBE's"}, "clean": {"rev-vdW-DF2": -0.54, "r²SCAN+rVV10": -0.58, "optB88-vdW": -0.71, "RPBE": 0.39}}, "rise_from_the_clean_face_eV": {"rev-vdW-DF2": -0.13, "r²SCAN+rVV10": -0.12, "optB88-vdW": -0.25, "RPBE": 0.08, "range": "0.33 eV, 228% of their mean size (0.13 eV without RPBE)", "signs": "differ, but only by RPBE's"}, "in_rev-vdW-DF2": {"bonded": "it lies clear of the slab", "bonded_on_the_clean_face": "no bond to the slab", "bonds_to_the_slab_Å": "none, and the nearest contact is 3.40 Å", "own_bonds_Å": {"Cl1–Si2": 2.05, "Si2–Cl3": 2.05, "Si2–Cl4": 2.05, "Si2–Si5": 2.37, "Si5–Cl6": 2.05, "Si5–Cl7": 2.05, "Si5–Cl8": 2.05}, "bader_charge_e": -0.07, "bader_charges_e": {"Cl1": -0.72, "Si2": 2.14, "Cl3": -0.73, "Cl4": -0.73, "Si5": 2.14, "Cl6": -0.72, "Cl7": -0.73, "Cl8": -0.73}, "work_function_eV": {"the_layer_alone": 3.72, "with_it": 3.89}, "wavenumbers_cm-1": "15 19 22 30 32 38 46 79 82 115 117 130 160 167 193 198 225 325 429 554 560 563 574 582", "to_the_nearest_spectators_Å": ["Cl7–H(l) 2.87", "Cl3–H(l) 2.95", "Cl7–H(l) 3.06"], "structure_Å": "Cl1 0.00 0.00 6.22; Si2 0.58 0.04 4.25; Cl3 0.46 -1.85 3.49; Cl4 -0.69 1.29 3.22; Si5 2.80 0.86 4.11; Cl6 3.39 1.55 5.95; Cl7 2.87 2.43 2.79; Cl8 4.09 -0.62 3.52; H(l) 2.38 5.24 2.47; H(l) -2.18 -1.13 2.42; H(l) 5.35 4.05 2.01"}, "notes": ["Some of the clean face's values are from a cell of another width."], "run_times": ["a search for a fragment's layers with the learned potential PET-MAD (200 atoms): 3,803 s on 16 vCPUs (AMD EPYC).", "anneals by molecular dynamics, and relaxations with a learned potential, and not DFT (150 atoms): 98 s on one shared H100.", "relaxations with a learned potential, and not DFT, 2 runs (150 to 158 atoms): 2 s each on one shared H100.", "rev-vdW-DF2 relaxation of a slab in our DFT code, 9 runs (150 to 158 atoms): 101 to 1,692 s each on 16 vCPUs (AMD EPYC, Intel Xeon).", "rev-vdW-DF2 single point on a slab in our DFT code, with a search for lower electronic states, 3 runs (150 to 158 atoms): 179 to 952 s each on 16 vCPUs (AMD EPYC, Intel Xeon).", "a search for a fragment's poses with the learned potential PET-MAD (128 atoms): 609 s on 16 vCPUs (AMD EPYC).", "a search for a fragment's poses among spectators with the learned potential PET-MAD (158 atoms): 1,545 s on 16 vCPUs (Intel Xeon).", "r²SCAN+rVV10 single point on a slab in our DFT code, with a search for lower electronic states, 2 runs (150 to 158 atoms): 307 to 720 s each on 16 vCPUs (AMD EPYC, Intel Xeon).", "optB88-vdW single point on a slab in our DFT code, with a search for lower electronic states, 2 runs (150 to 158 atoms): 88 to 430 s each on 16 vCPUs (AMD EPYC, Intel Xeon).", "RPBE single point on a slab in our DFT code, with a search for lower electronic states, 2 runs (150 to 158 atoms): 64 to 126 s each on 16 vCPUs (AMD EPYC).", "rev-vdW-DF2 force constants of an adsorbate by finite differences in our DFT code, 2 runs (158 atoms): 795 to 2,516 s each on 16 vCPUs (AMD EPYC, Intel Xeon)."]}